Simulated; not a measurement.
{"formula": "Y2FeRu5B2", "space_group": "P4/mbm", "property": "relaxed structure and formation energy", "method": {"name": "r²SCAN", "program": "dft", "known_error": "On magnetic metals in our tests, it missed measured formation enthalpies by 0.08 eV per atom and volumes by 2% on average. Its competing phases and elements may have used any of our builds. Put on one zero, their energies agreed within 0.13 meV per atom in nine of ten, but about one magnetic run in fifty ended in another state."}, "notes": ["A learned potential took the relaxation's first steps, and DFT finished it. No distortion of lower symmetry was looked for, except any that an order of spins or orbitals brings, so the crystal may be unstable against one.", "The hull is built from a list of measured and predicted phases of these elements, in the same method. Most of those were relaxed by a learned potential and then loosely by DFT, which in a few left the potential's cell as it was.", "In our tests the cohesive energies of 22 transition metals missed by 0.4 eV per atom on average, and a compound carries its elements' errors in proportion.", "The states at the Fermi level are averaged over about 0.1 eV.", "A label such as Ru1 counts that element's sites, in the structure's order.", "Our list of phases has no other structure of this formula, so none was compared.", "r²SCAN puts the magnetic metals Cr, Fe and Co too low in energy beside many of their compounds, so one that has been made can seem unstable, most of all where that element is among its competing phases. In our tests, the formation energies of CoSb, Co₂P, Zr₂Co, HfCo₂, FeGe, FeSi and Cr₃Si lay about 0.1 to 0.2 eV per atom above measured ones, but those of Pt's alloys with Cr or Fe (CrPt₃, FePt, FePt₃ and Fe₃Pt) lay about as far below.", "r²SCAN can give a metal moments that are too large, or that the real one lacks, and can choose the wrong order."], "caution": "Some of these results are doubtful; see the notes after them.", "structure": {"cell": {"a": 9.476, "c": 3.087}, "sites": [["Y", "4g", 0.1756, 0.6756, 0], ["Fe", "2a", 0, 0, 0], ["Ru", "2c", 0, 0.5, 0.5], ["Ru", "8j", 0.0692, 0.2152, 0.5], ["B", "4g", 0.3768, 0.8768, 0]], "relaxed_in": "r²SCAN", "before_relaxation": {"source": "a calculated one from the Alexandria database", "space_group": "P4/mbm", "cell": {"a": 9.553, "c": 3.093}, "sites": [["Y", "4g", 0.1758, 0.6758, 0], ["Fe", "2a", 0, 0, 0], ["Ru", "2c", 0, 0.5, 0.5], ["Ru", "8j", 0.0694, 0.2144, 0.5], ["B", "4g", 0.3772, 0.8772, 0]]}}, "values": {"formation_energy_eV_per_atom": -0.37, "energy_above_hull_meV_per_atom": 33, "cohesive_energy_eV_per_atom": 6.05, "band_gap_eV": 0.0, "states_at_fermi_level_per_eV_per_atom": 0.72, "unenhanced_sommerfeld_coefficient_mJ_per_K2_per_mol_of_atoms": 1.69, "density_g_per_cm3": 9.11, "volume_Å3_per_atom": 13.86, "magnetic_order": "antiferromagnetic", "kind_of_order_is_decided_in_this_method": true, "net_moment_μB_per_formula_unit": 0.0, "dimensions_of_bonding": 3, "is_polar": false, "nearest_neighbours_Å": {"Ru–B": 2.23, "Fe–Ru": 2.64, "Y–B": 2.7}, "neighbours": {"Y": "3 B (1 at 2.70 and 2 at 2.87 Å), 10 Ru (2 at 2.81, 4 at 2.89 and 4 at 2.97 Å) and 2 Y at 3.09 Å", "Fe": "8 Ru at 2.64 Å [cube]", "Ru1": "4 B at 2.26 Å, 6 Ru (4 at 2.78 and 2 at 3.09 Å) and 4 Y at 2.81 Å", "Ru2": "2 B at 2.23 Å (87° apart), 2 Fe at 2.64 Å, 6 Ru at 2.78 to 3.09 Å and 4 Y (2 at 2.89 and 2 at 2.97 Å)", "B": "6 Ru (4 at 2.23 and 2 at 2.26 Å) and 3 Y (1 at 2.70 and 2 at 2.87 Å)"}, "shortest_distances_of_other_pairs_Å": {"Fe–Fe": 3.09, "Y–Fe": 3.5}, "lowest_mixture_of_other_formulas": [{"formula": "YRu2B2", "space_group": "Fddd", "share_of_atoms": 0.5, "formation_energy_eV_per_atom": -0.617, "structure_is_by_analogy": true}, {"formula": "YRu2", "space_group": "P6_3/mmc", "share_of_atoms": 0.3, "formation_energy_eV_per_atom": -0.314, "structure_is_from": "the Materials Project"}, {"formula": "Fe", "share_of_atoms": 0.1}, {"formula": "Ru", "share_of_atoms": 0.1}], "energy_above_that_mixture_meV_per_atom": 33}, "notes_on_the_results": {"notes": ["The formation energy is relative to hcp Y (ferromagnetic in r²SCAN, unlike the real metal; the moments lower that metal by about 40 meV per Y atom), ferromagnetic bcc Fe, hcp Ru and α-rhombohedral B.", "A non-collinear magnetic order, of which none was calculated, is likely to be lower."]}, "run_times": {"relaxation_and_ground_state": ["The learned potential PET-OMat, first guess at the structure, which DFT may not use (20 atoms): 8 s on 4 vCPUs (Intel Xeon).", "r²SCAN single point, 3 runs (20 atoms): from 23 s (112 k-points, light settings) to 43 s (112 k-points, spin-polarised, light settings) on 4 vCPUs (Intel Xeon), summing to 94 s.", "r²SCAN single point, 10 runs (spin-polarised): from 12 s (20 atoms, 112 k-points, light settings) to 93 s (80 atoms, 36 k-points, light settings) on 16 vCPUs (Intel Xeon), summing to 6.7 min.", "r²SCAN relaxation, 2 runs (20 atoms, 144 k-points, spin-polarised, 5 steps): 33 to 45 s each on 16 vCPUs (Intel Xeon).", "r²SCAN single point with band energies (20 atoms, 324 k-points, bands at 125 k-points, spin-polarised): 86 s on 16 vCPUs (Intel Xeon).", "Together these used 2.6 vCPU-hours."]}}